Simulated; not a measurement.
{"formula": "Mg5TeSe4", "space_group": "P3m1", "property": "refractive index and optical absorption", "method": {"name": "r²SCAN+rVV10 by independent particles, moved to HSE06's gap, without excitons, local fields, phonons or spin–orbit coupling", "program": "dft", "known_error": "In our tests on 54 crystals with direct gaps over 1.2 eV, it missed the refractive index measured below the gap by 3% on average, while Abbe numbers were about a quarter too high, and absorption near the edge was often only half the measured."}, "notes": ["If p, d or f levels of Te form a band edge, spin–orbit coupling mixes them, which can brighten a weak or forbidden transition, though not one that parity forbids, and can shrink the spread between polarisations.", "The onsets share the error of HSE06's gap. In our tests on 150 semiconductors to which it gave 1 to 4 eV, HSE06 missed the measured gap by 0.3 eV on average, and was up to about 1 eV too narrow in ionic ones.", "The remaining notes are on the crystal's structure and ground state.", "The gap in r²SCAN+rVV10 is typically 20 to 30% too narrow, by our tests.", "With spin–orbit coupling a gap in r²SCAN+rVV10 is usually too narrow, so it needn't be nearer the real one than the gap without."], "caution": "Some of these results are doubtful; see the notes after them.", "values": {"refractive_index_at_long_wavelengths": 2.14, "electronic_permittivity": 4.58, "refractive_index_at_589_nm": 2.24, "refractive_index_at_589_nm_by_polarisation": {"across c": 2.23, "along c": 2.26}, "birefringence_at_long_wavelengths": 0.023, "birefringence_at_589_nm": 0.03, "abbe_number": null, "onset_of_direct_absorption_at_1_per_μm_eV": 3.45, "onset_above_band_gap_eV": 1.03, "onset_of_direct_absorption_at_10_per_μm_eV": 4.55, "direct_absorption_at_589_nm_per_μm": 0, "efficiency_of_an_ideal_solar_cell_0.5_μm_thick_by_direct_absorption_percent": 2.6}, "structure": {"cell": {"a": 4.278, "c": 34.588}, "sites": [["Mg", "1a", 0, 0, 0], ["Mg", "1a", 0, 0, 0.1933], ["Mg", "1a", 0, 0, 0.3869], ["Mg", "1a", 0, 0, 0.5804], ["Mg", "1a", 0, 0, 0.7903], ["Mg", "1b", "1/3", "2/3", 0.0966], ["Mg", "1b", "1/3", "2/3", 0.2901], ["Mg", "1b", "1/3", "2/3", 0.4837], ["Mg", "1b", "1/3", "2/3", 0.6772], ["Mg", "1b", "1/3", "2/3", 0.8869], ["Te", "1a", 0, 0, 0.7096], ["Te", "1a", 0, 0, 0.9193], ["Se", "1a", 0, 0, 0.119], ["Se", "1a", 0, 0, 0.3125], ["Se", "1a", 0, 0, 0.5061], ["Se", "1b", "1/3", "2/3", 0.0222], ["Se", "1b", "1/3", "2/3", 0.2158], ["Se", "1b", "1/3", "2/3", 0.4093], ["Se", "1b", "1/3", "2/3", 0.6029], ["Se", "1b", "1/3", "2/3", 0.8126]], "relaxed_in": "r²SCAN+rVV10", "starting_structure": "a calculated one from the Alexandria database"}, "ground_state": {"method": "r²SCAN+rVV10", "program": "dft", "energy_above_hull_meV_per_atom": 31, "magnetic_order": "none"}, "notes_on_the_results": {"notes": ["Every transition is moved up by 0.30 eV, which makes the least direct gap 2.41 eV, as in HSE06. That is also its band gap.", "The transition across r²SCAN+rVV10's least direct gap, at Γ, is weak: its Kane energy 2|p|²/m is 0.16 eV, as a mean over polarisations (0.24 across c and 0.00 along c). That is summed over the 2 transitions within about 0.03 eV of the lowest. The first transition at that point whose mean Kane energy is 1 eV or more lies 0.96 eV higher.", "Direct absorption that is under 1 per μm, but can still matter in a thick piece, begins at the least direct gap of 2.41 eV.", "Some polarisation reaches 1 per μm at 3.39 eV, and at 3.66 eV all of them do, a spread of 0.28 eV. By axis, it is first reached at 3.66 eV across c and 3.39 eV along c.", "Up to 9 eV, the mean ε₂, smoothed, has a peak of 10 at 6.2 eV.", "The mean index rises by 0.0776 from 656 to 486 nm, for an Abbe number of 16.0, which doesn't count, since the crystal absorbs at or near those wavelengths.", "Sunlight (AM1.5G) offers 7.4 mA/cm² above the band gap of 2.41 eV, of which a film 500 nm thick on a mirror, with no reflection at its front, absorbs 1.3. With only the radiative loss of a perfect absorber with that gap, a film's efficiency would be 2.6%.", "Spin–orbit coupling, which is left out, narrows the least direct gap by 0.29 eV, and may move the onsets by as much."]}, "run_times": {"this_property": ["HSE06 single point with band energies (20 atoms, 27 k-points, bands at 1 k-point): 2.1 min on 16 vCPUs (AMD EPYC).", "r²SCAN+rVV10 single point with independent-particle optics, 2 runs (20 atoms, 49 k-points): 47 s (1 k-point for the optics, 37 empty bands) and 14 min (98 empty bands) on 4 vCPUs (AMD EPYC).", "Together these used 92 vCPU-minutes."]}}